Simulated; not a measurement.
{"formula": "Ag2CuGeTe4", "space_group": "I-4", "property": "orbital make-up of the electronic states", "method": {"name": "r²SCAN+rVV10, with Löwdin's projections of the states", "program": "our DFT code", "known_error": "In our tests on 61 crystals, our DFT code and VASP agreed within 0.05 eV on a centre and 1 point on a share nine times in ten, but another choice of orbitals often changes a share by 10 to 60% of itself, and typically moves a centre by 0.1 eV, or by 0.3 for an early metal's d and 0.7 for a metal's p."}, "notes": ["Our DFT code projects the states on free atoms' orbitals, made orthogonal by Löwdin's method, and our own script averages over energy, so counts and shares are approximate.", "A shell's centre is the mean energy of the middle 80% of its filled states, over all its element's atoms, and its marks are the means around their 10% and 90% points. Its count includes its share of the bonds, so a formally empty shell has one too.", "Energies are from the Fermi level, and states are counted down to −12 eV, or −17 for Ge 4s, Ge 4p, Te 5s and Te 5p. A shell may have gaps between its marks, so its centre is a mean and needn't be a level. Weight in a distant band can pull a mark far out, and the centre too.", "Densities of states are of both spins, and are converged to about 5%, except beside narrow peaks and in dips. Those at the Fermi level are averaged over about 0.1 eV, so beside a steep edge they take in its tail.", "The rest of the states lies in shells that aren't named, such as most elements' outer s, or in no orbital, as between the atoms. Most metals' empty p shells aren't projected on, so their neighbours' counts and shares take in part of that weight.", "These states are calculated without spin–orbit coupling, which would split Te 5p."], "values": {"filled_shells": {"Ag 4d": {"electrons_per_atom": 9.8, "centre_eV": -4.13, "lower_mark_eV": -4.8, "upper_mark_eV": -2.5}, "Cu 3d": {"electrons_per_atom": 9.7, "centre_eV": -2.5, "lower_mark_eV": -3.6, "upper_mark_eV": -1.2}, "Ge 4s": {"electrons_per_atom": 1.5, "centre_eV": -9.34, "lower_mark_eV": -12.6, "upper_mark_eV": -5.5}, "Ge 4p": {"electrons_per_atom": 2.4, "centre_eV": null, "lower_mark_eV": null, "upper_mark_eV": -1.6}, "Te 5s": {"electrons_per_atom": 1.8, "centre_eV": -11.31, "lower_mark_eV": -12.5, "upper_mark_eV": -6.6}, "Te 5p": {"electrons_per_atom": 4.5, "centre_eV": -2.77, "lower_mark_eV": -5.2, "upper_mark_eV": -0.5}}, "states_at_the_fermi_level_per_eV_per_atom": 0.59, "mean_states_per_eV_per_atom_in_ranges_from_the_fermi_level": {"−1.5 to 0 eV": 0.71, "−0.3 to 0 eV": 0.69, "0 to 0.3 eV": 0.34, "0 to 1.5 eV": 0.17}, "shares_at_the_fermi_level_percent": {"Te 5p": 72, "Cu 3d": 11, "Ag 4d": 10, "Ge 4p": 1, "Te 5s": 1, "the rest": 4}, "states_at_the_fermi_level_per_eV_per_atom_of_its_element": {"Ag 4d": 0.24, "Cu 3d": 0.53, "Ge 4s": 0.015, "Ge 4p": 0.064, "Te 5s": 0.008, "Te 5p": 0.86}}, "structure": {"cell": {"a": 6.226, "c": 11.894}, "sites": [["Ag", "2a", 0, 0, 0], ["Ag", "2c", 0, 0.5, 0.25], ["Cu", "2b", 0, 0, 0.5], ["Ge", "2d", 0, 0.5, 0.75], ["Te", "8g", 0.2275, 0.2454, 0.6208]], "relaxed_in": "r²SCAN+rVV10", "starting_structure": "a calculated one from the Alexandria database"}, "ground_state": {"method": "r²SCAN+rVV10", "program": "our DFT code", "energy_above_hull_meV_per_atom": 15, "magnetic_order": "none"}, "notes_on_the_results": {"notes": ["Part of Ge 4p lies far down, among the s bands, which pull its lower mark down to −11.4 eV, and can pull its centre too, which comes out at −4.59 eV, so neither is given as a value.", "Within 1.5 eV of the Fermi level the density of states, per eV and atom and averaged over about 0.1 eV, is highest (0.90) at −1.15 eV. It stays above half of that from −2.88 to +0.08 eV, which reaches beyond those 1.5 eV. Unaveraged, it is under 0.002, as in a gap or a very light band, from about +0.58 to +0.83 eV."]}, "run_times": {"this_property": ["Our DFT code, r²SCAN+rVV10 single point with density of states (8 atoms, 7×7×7 k-mesh, 12×12×12 k-mesh for the density of states): 52 s on 16 vCPUs (AMD EPYC)."]}}